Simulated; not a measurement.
{"formula": "Cu3GaV4O14", "space_group": "P1", "property": "Bader charges", "method": {"name": "r²SCAN+U (U = 3 eV on Cu and 1 eV on V), with Bader's analysis of the density", "program": "our DFT code", "known_error": "In our tests on over 100 crystals, our DFT code's and VASP's mean charges of an element differed by 0.01 e in the median, and by about 0.3 e at most, in perchlorates, where our DFT code's match a calculation with all the electrons."}, "notes": ["Sites are numbered by element in the order of the structure's list, and are given only where an element's atoms differ by 0.05 e or more.", "A Bader charge is not an oxidation state: in a salt it's usually smaller, and in an alloy it also counts how the atoms share the space.", "Our own script averages the atoms' charges, and gives any maximum of the density on a bond between two like atoms of a non-metal or metalloid to those atoms.", "The remaining notes are on the crystal's structure and ground state.", "In our tests on ten oxides and oxychlorides of divalent Cu, the gap in r²SCAN with a U missed measured ones by 0.4 eV on average, and was from 1.0 too narrow to 0.4 too wide.", "r²SCAN+U can choose the wrong magnetic order, or give one to a crystal that really has none."], "caution": "The crystal's structure or ground state is in some doubt; see the notes after the results.", "structure": {"cell": {"a": 5.465, "b": 5.602, "c": 10.056, "alpha": 104.86, "beta": 102.89, "gamma": 94.57}, "sites": [["Cu", "1a", 0, 0, 0], ["Cu", "1a", 0.1712, 0.8856, 0.5114], ["Cu", "1a", 0.644, 0.6426, 0.5428], ["Ga", "1a", 0.8045, 0.4989, 0.0418], ["V", "1a", 0.3949, 0.7746, 0.2267], ["V", "1a", 0.3991, 0.7343, 0.8141], ["V", "1a", 0.8585, 0.2508, 0.3097], ["V", "1a", 0.8992, 0.2538, 0.728], ["O", "1a", 0.0532, 0.087, 0.388], ["O", "1a", 0.095, 0.7462, 0.1186], ["O", "1a", 0.2785, 0.9586, 0.9056], ["O", "1a", 0.1888, 0.4516, 0.7735], ["O", "1a", 0.3862, 0.7317, 0.3874], ["O", "1a", 0.4233, 0.7941, 0.6548], ["O", "1a", 0.546, 0.0778, 0.255], ["O", "1a", 0.556, 0.5651, 0.1427], ["O", "1a", 0.6858, 0.7049, 0.9183], ["O", "1a", 0.6772, 0.3694, 0.6318], ["O", "1a", 0.8644, 0.5332, 0.4237], ["O", "1a", 0.8234, 0.2352, 0.8862], ["O", "1a", 0.9332, 0.9668, 0.6293], ["O", "1a", 0.9441, 0.2862, 0.159]], "relaxed_in": "r²SCAN+U (U = 3 eV on Cu and 1 eV on V)", "starting_structure": "a guess, made by putting other elements into another crystal's structure, and relaxing or resizing it with learned potentials"}, "values": {"mean_charges_e": {"Cu": 1.19, "Ga": 2.05, "V": 2.31, "O": -1.06}, "charges_of_unlike_sites_e": {"Cu1": 0.98, "Cu2": 1.28, "Cu3": 1.31, "O1": -0.99, "O2": -1.11, "O3": -0.94, "O4": -1.07, "O5": -1.04, "O6": -1.09, "O7": -1.05, "O8": -1.08, "O9": -1.13, "O10": -0.99, "O11": -1.04, "O12": -1.14, "O13": -1.05, "O14": -1.12}, "mean_basin_volumes_Å3": {"Cu": 11.1, "Ga": 8.1, "V": 7.5, "O": 15.4}}, "ground_state": {"method": "r²SCAN+U", "program": "our DFT code", "energy_above_hull_meV_per_atom": 8, "magnetic_order": "ferromagnetic", "kind_of_order_is_decided_in_this_method": false}, "notes_on_the_results": {"notes": ["The remaining notes are on the crystal's structure and ground state.", "The crystal's relaxation moved far from the starting structure.", "The magnetic order is undecided, since the lowest states are too close to rank with confidence.", "The gap depends on the order: in r²SCAN+U and on the same k-points, another state, with opposed spins and no net moment, has a gap that is 0.19 eV wider."]}, "run_times": {"this_property": ["Our DFT code, r²SCAN+U single point with Bader charges (22 atoms, 192 k-points, spin-polarised): 5.8 min on 16 vCPUs (AMD EPYC)."]}}